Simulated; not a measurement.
{"material": "amorphous SiO₂/largely crystalline HfO₂ with an oxide layer of 75% Al and 25% Y", "family": "dipole layers between amorphous silica and largely crystalline hafnia", "design": {"dopant": "Al", "codopant": "Y", "share": 25}, "added_cations_1e14_per_cm2": {"Al": 5.44, "Y": 1.81}, "method": "Learned potentials made this structure. NEP89 quenched the two films, and PET-MAD relaxed them, and then, with every mass set to 25 u, melted the middle of the stack at 5000 K, held it at 3200 K for 4.5 ps, cooled it to 1400 K in 9 ps and then to 100 K, and relaxed it. r²SCAN at 500 eV (PAW, Γ point, dipole correction) then relaxed it for up to 12 steps, towards 0.12 eV/Å. Atoms tagged 0 stayed where the potentials put them, and those tagged 2 moved as one body. The undoped stacks' and crystalline oxides' values were calculated beforehand in the DFT code, with the same PAW files. A threshold shift is the vacuum step of a blank, which is the same stack with a layer of HfO₂, less this stack's.", "check_against_measurements": "This method missed its check: for six elements, differences between mean shifts were 0.32 V off, where 0.25 was allowed and predicting no change gives 0.44. That supports a large change's direction, and not its size. The other quantities are unchecked. Measured with Al alone, in other stacks: +40 mV for each 10¹⁴/cm² (Suarez-Segovia et al., IEEE Electron Device Letters), and +0.12 V for 0.56 nm of its oxide (Zheng et al., IEEE Transactions on Electron Devices, 2022). Measured with Y alone, in other stacks: −0.14 V for 0.1 nm of its oxide, and −0.22 V for 0.7 nm (Zheng et al., IEEE Transactions on Electron Devices, 2022).", "limits": "There is no silicon channel, gate metal or fixed charge, and the layer was put at the interface by hand. The potentials have no explicit long-range electrostatics. PET-MAD's energies favour large dipoles more than r²SCAN's do, so it probably exaggerates differences between layers. The slab's free faces can set its gap. The melt's height is fixed by an assumed volume for each oxide, which the added thickness mostly repeats.", "note": "This is one small glass. Its step scatters from glass to glass by 0.6 to 1.2 V, depending on the layer, so only the mean of many is a prediction. A state's shares are as the DFT code divides it among the atoms, and another division would give other shares.", "zero_of_the_shifts": "The blank only adds HfO₂ to HfO₂, which should shift nothing, yet its vacuum step lies 0.26 ± 0.05 V from that of the stack with no layer, for an unknown cause. So the zero of these shifts is unsure by about that much, and those from the blank were mostly more negative than the measured ones. This layer's mean shift is negative from the blank and positive from the stack with no layer, so the calculation doesn't show which way it moves a threshold.", "threshold_shift_of_all_cells_V": {"mean": -0.074, "standard_error": 0.081, "cells": 128, "mean_from_the_stack_with_no_layer": 0.19}, "r2SCAN": {"vacuum_step_hafnia_less_silica_eV": -1.365, "slab_gap_eV": 4.296, "highest_filled_state_shares": {"O": 0.95, "Si": 0.02, "Hf": 0.01, "Al": 0.03, "Y": 0.0}, "lowest_empty_state_shares": {"O": 0.39, "Si": 0.0, "Hf": 0.61, "Al": 0.0, "Y": 0.0}, "threshold_shift_V": -0.005, "largest_force_left_eV_per_angstrom": 0.08, "dopants": {"Al": {"effective_coordination_number": 3.98, "oxygen_bond_angstrom": 1.773, "share_of_its_oxygens_on_Si": 0.27, "share_of_its_oxygens_on_Hf": 0.73}, "Y": {"effective_coordination_number": 4.3, "oxygen_bond_angstrom": 2.221, "share_of_its_oxygens_on_Si": 0.75, "share_of_its_oxygens_on_Hf": 0.38}}, "Si_O_Si_bridges": 42, "oxygens_on_one_Si": 12, "O_O_bonds": 0}, "structure_from_the_learned_potentials": {"cell_angstrom": [10.5, 10.5, 29.0], "elements": "O O Si O O O O Si Si O O Si O O O Si O O Si Si Si O O Si O O O Si O O Si Si O O O O O Si Si O O O Si Si O O Si O O Si O O O O O O O O O Si O Si Si O O O O Si Si O O Si Hf O O O Hf Hf O O O Hf O Hf O Hf Hf O O Hf Hf O O O O Hf O O O O Hf Hf O Hf Hf O O O O O O O O O Hf Hf Hf Hf O O O O O Hf O O Hf O O O O Hf O O O Hf Hf O O O Hf O O O Al O Y O O Al O Y O O O Al O Al Al O Al O O O", "tags": "10001011101011000110110111110011001110110101000100010101111001010000100011221212111121222222212221121212211211221112122212211111111212221122122111111111111111111111", "positions_angstrom": [[2.329, 2.901, 12.716], [0.514, 7.755, 8.192], [7.578, 5.099, 6.23], [5.448, 2.96, 7.585], [0.459, 0.961, 12.976], [6.96, 9.418, 6.013], [8.731, 5.859, 12.219], [8.221, 2.679, 11.429], [2.94, 0.358, 9.731], [1.35, 4.02, 5.646], [3.092, 0.396, 12.941], [0.034, 3.964, 6.63], [1.866, 1.062, 10.744], [8.823, 0.146, 14.387], [3.249, 5.728, 5.876], [6.077, 6.374, 8.484], [7.47, 6.648, 5.657], [9.758, 6.091, 9.874], [1.904, 1.395, 12.375], [3.808, 7.034, 6.64], [5.305, 3.227, 11.464], [6.913, 3.646, 11.584], [5.039, 7.69, 5.812], [9.701, 1.434, 13.882], [0.754, 5.137, 11.942], [7.709, 1.498, 10.506], [5.149, 1.637, 11.805], [5.745, 8.551, 13.879], [6.71, 7.757, 7.917], [0.316, 5.029, 7.822], [7.958, 0.32, 9.428], [4.43, 0.194, 12.054], [4.504, 6.445, 8.014], [2.979, 3.756, 7.717], [8.653, 2.259, 12.916], [4.032, 10.069, 10.623], [9.392, 3.611, 10.796], [4.164, 3.02, 8.542], [9.766, 5.122, 11.206], [10.199, 2.332, 15.102], [4.05, 3.232, 5.394], [1.816, 6.327, 9.888], [5.555, 2.891, 5.978], [3.082, 6.8, 13.906], [9.461, 0.794, 8.824], [3.743, 1.508, 8.95], [9.966, 0.881, 7.295], [8.012, 9.417, 10.168], [0.534, 10.145, 6.982], [2.902, 4.169, 6.126], [2.411, 9.718, 8.722], [6.323, 6.388, 10.062], [6.595, 4.036, 5.466], [5.364, 9.538, 12.67], [0.008, 2.388, 7.018], [8.208, 9.312, 16.611], [6.351, 5.444, 15.734], [4.879, 4.082, 12.768], [3.019, 6.773, 12.256], [0.559, 6.25, 8.833], [9.084, 4.483, 6.065], [7.679, 10.444, 15.526], [1.488, 8.949, 7.636], [4.65, 3.631, 10.015], [8.576, 0.774, 6.485], [6.12, 1.372, 5.803], [6.996, 5.216, 7.766], [7.029, 0.372, 6.739], [1.58, 6.578, 11.498], [2.605, 8.134, 6.75], [6.599, 0.377, 8.364], [6.583, 7.89, 6.293], [1.342, 5.389, 17.593], [7.305, 1.336, 16.229], [6.462, 5.526, 23.598], [1.542, 0.278, 21.792], [4.172, 3.803, 19.493], [2.654, 9.025, 22.074], [5.452, 2.037, 19.737], [9.319, 3.776, 21.594], [2.956, 9.256, 16.785], [10.483, 6.415, 13.97], [0.274, 2.35, 19.504], [9.369, 3.903, 19.361], [4.019, 2.028, 23.563], [1.53, 9.04, 18.105], [0.067, 0.275, 23.18], [4.072, 0.279, 21.598], [9.268, 2.028, 23.554], [2.656, 2.028, 22.083], [7.903, 5.525, 22.07], [9.266, 5.531, 23.55], [6.463, 9.021, 23.599], [8.088, 7.014, 17.743], [1.21, 2.026, 23.606], [5.318, 0.272, 23.183], [4.07, 3.775, 21.599], [7.936, 8.619, 19.944], [8.147, 0.25, 18.556], [6.789, 3.773, 21.792], [4.166, 7.199, 19.421], [5.317, 7.273, 23.177], [0.127, 7.598, 17.459], [5.317, 3.774, 23.184], [7.905, 2.025, 22.076], [8.225, 5.555, 19.963], [10.281, 3.952, 17.461], [1.54, 3.776, 21.793], [2.981, 5.496, 19.968], [2.781, 8.979, 19.717], [9.317, 7.275, 21.587], [6.79, 0.274, 21.789], [5.379, 5.531, 19.222], [5.286, 8.952, 19.732], [6.92, 1.904, 18.212], [0.065, 3.776, 23.182], [6.826, 9.042, 18.359], [2.653, 5.528, 22.077], [1.209, 5.528, 23.6], [9.321, 0.28, 21.592], [2.916, 6.821, 17.64], [4.068, 7.273, 21.593], [6.462, 2.022, 23.603], [4.317, 0.366, 19.42], [3.319, 1.292, 17.78], [10.483, 9.036, 19.634], [9.79, 0.507, 19.567], [8.239, 2.204, 19.929], [2.88, 2.045, 20.019], [0.247, 5.632, 19.286], [5.216, 3.437, 17.64], [0.064, 7.275, 23.174], [5.376, 7.622, 17.516], [1.536, 7.276, 21.782], [4.02, 9.024, 23.549], [7.903, 9.024, 22.069], [6.662, 5.414, 17.605], [6.395, 9.534, 14.974], [6.787, 7.275, 21.781], [1.211, 9.022, 23.599], [9.438, 7.239, 19.492], [9.269, 9.026, 23.544], [4.018, 5.528, 23.554], [0.799, 5.246, 15.633], [3.843, 2.668, 16.798], [9.28, 7.584, 14.827], [7.672, 7.585, 11.12], [1.739, 7.384, 14.522], [6.608, 7.361, 13.207], [1.784, 1.977, 18.575], [3.736, 2.7, 15.149], [7.017, 5.151, 13.74], [2.544, 3.667, 17.898], [9.033, 4.843, 14.59], [5.7, 0.184, 17.958], [3.927, 7.884, 16.488], [3.368, 5.341, 14.444], [9.123, 7.83, 16.498], [10.036, 3.931, 15.703], [0.477, 7.54, 12.155], [3.464, 3.701, 13.801], [0.872, 0.424, 18.144], [4.354, 7.809, 14.611], [7.794, 3.795, 17.953]]}, "structure_after_r2SCAN": {"cell_angstrom": [10.5, 10.5, 29.0], "elements": "O O Si O O O O Si Si O O Si O O O Si O O Si Si Si O O Si O O O Si O O Si Si O O O O O Si Si O O O Si Si O O Si O O Si O O O O O O O O O Si O Si Si O O O O Si Si O O Si Hf O O O Hf Hf O O O Hf O Hf O Hf Hf O O Hf Hf O O O O Hf O O O O Hf Hf O Hf Hf O O O O O O O O O Hf Hf Hf Hf O O O O O Hf O O Hf O O O O Hf O O O Hf Hf O O O Hf O O O Al O Y O O Al O Y O O O Al O Al Al O Al O O O", "tags": "10001011101011000110110111110011001110110101000100010101111001010000100011221212111121222222212221121212211211221112122212211111111212221122122111111111111111111111", "positions_angstrom": [[2.206, 2.87, 12.651], [0.514, 7.755, 8.192], [7.578, 5.099, 6.23], [5.448, 2.96, 7.585], [0.391, 0.867, 12.908], [6.96, 9.418, 6.013], [8.675, 5.849, 12.165], [8.171, 2.672, 11.382], [2.943, 0.352, 9.72], [1.35, 4.02, 5.646], [3.028, 0.372, 12.909], [0.034, 3.964, 6.63], [1.834, 1.03, 10.703], [8.701, 0.074, 14.258], [3.249, 5.728, 5.876], [6.077, 6.374, 8.484], [7.47, 6.648, 5.657], [9.737, 6.098, 9.836], [1.831, 1.347, 12.33], [3.808, 7.034, 6.64], [5.257, 3.212, 11.445], [6.859, 3.624, 11.587], [5.039, 7.69, 5.812], [9.629, 1.346, 13.8], [0.68, 5.102, 11.906], [7.65, 1.501, 10.461], [5.102, 1.632, 11.805], [5.64, 8.484, 13.847], [6.71, 7.757, 7.917], [0.316, 5.029, 7.822], [7.956, 0.315, 9.413], [4.384, 0.19, 12.053], [4.504, 6.445, 8.014], [2.979, 3.756, 7.717], [8.632, 2.223, 12.844], [4.031, 10.062, 10.614], [9.312, 3.616, 10.723], [4.164, 3.02, 8.542], [9.702, 5.114, 11.146], [10.118, 2.217, 15.044], [4.05, 3.232, 5.394], [1.808, 6.29, 9.876], [5.555, 2.891, 5.978], [2.982, 6.724, 13.855], [9.461, 0.794, 8.824], [3.743, 1.508, 8.95], [9.966, 0.881, 7.295], [8.029, 9.416, 10.157], [0.534, 10.145, 6.982], [2.902, 4.169, 6.126], [2.411, 9.718, 8.722], [6.321, 6.375, 10.062], [6.595, 4.036, 5.466], [5.326, 9.56, 12.699], [0.008, 2.388, 7.018], [8.213, 9.291, 16.53], [6.206, 5.372, 15.622], [4.784, 4.078, 12.717], [2.964, 6.709, 12.218], [0.559, 6.25, 8.833], [9.084, 4.483, 6.065], [7.602, 10.364, 15.439], [1.488, 8.949, 7.636], [4.632, 3.64, 10.001], [8.576, 0.774, 6.485], [6.12, 1.372, 5.803], [6.996, 5.216, 7.766], [7.029, 0.372, 6.739], [1.525, 6.539, 11.471], [2.605, 8.134, 6.75], [6.599, 0.377, 8.364], [6.583, 7.89, 6.293], [1.14, 5.334, 17.528], [7.162, 1.254, 16.095], [6.186, 5.438, 23.411], [1.267, 0.19, 21.605], [3.925, 3.71, 19.32], [2.378, 8.937, 21.887], [5.192, 1.947, 19.577], [9.044, 3.688, 21.406], [2.782, 9.201, 16.687], [10.374, 6.324, 13.895], [0.023, 2.252, 19.341], [9.124, 3.819, 19.199], [3.744, 1.94, 23.375], [1.299, 8.969, 17.934], [-0.209, 0.186, 22.992], [3.797, 0.19, 21.411], [8.992, 1.939, 23.366], [2.381, 1.939, 21.896], [7.628, 5.437, 21.883], [8.991, 5.442, 23.362], [6.187, 8.933, 23.412], [7.884, 6.941, 17.559], [0.935, 1.938, 23.419], [5.042, 0.184, 22.996], [3.794, 3.687, 21.412], [7.676, 8.52, 19.762], [7.861, 0.174, 18.454], [6.513, 3.685, 21.604], [3.939, 7.113, 19.259], [5.041, 7.184, 22.989], [-0.048, 7.455, 17.313], [5.042, 3.686, 22.997], [7.63, 1.936, 21.889], [7.938, 5.474, 19.76], [10.096, 3.893, 17.34], [1.264, 3.688, 21.606], [2.69, 5.404, 19.756], [2.525, 8.905, 19.557], [9.041, 7.186, 21.4], [6.514, 0.186, 21.602], [5.124, 5.436, 19.088], [5.047, 8.874, 19.546], [6.674, 1.839, 18.054], [-0.211, 3.687, 22.995], [6.585, 8.978, 18.18], [2.378, 5.439, 21.889], [0.934, 5.44, 23.413], [9.046, 0.191, 21.404], [2.715, 6.755, 17.492], [3.792, 7.185, 21.405], [6.186, 1.934, 23.415], [4.06, 0.278, 19.231], [3.068, 1.204, 17.61], [10.233, 8.956, 19.446], [9.541, 0.418, 19.394], [7.977, 2.14, 19.756], [2.612, 1.946, 19.839], [-0.015, 5.544, 19.186], [4.992, 3.346, 17.492], [-0.211, 7.187, 22.987], [5.177, 7.511, 17.372], [1.261, 7.188, 21.595], [3.744, 8.935, 23.362], [7.628, 8.936, 21.881], [6.455, 5.347, 17.5], [6.32, 9.377, 15.0], [6.512, 7.187, 21.594], [0.936, 8.934, 23.412], [9.19, 7.156, 19.325], [8.993, 8.938, 23.357], [3.742, 5.44, 23.367], [0.676, 5.161, 15.53], [3.625, 2.569, 16.646], [9.115, 7.49, 14.681], [7.63, 7.61, 11.119], [1.638, 7.312, 14.464], [6.48, 7.308, 13.136], [1.529, 1.89, 18.391], [3.638, 2.586, 14.999], [6.908, 5.106, 13.655], [2.324, 3.569, 17.726], [8.93, 4.738, 14.469], [5.454, 0.116, 17.774], [3.727, 7.82, 16.37], [3.26, 5.273, 14.411], [8.958, 7.733, 16.35], [9.927, 3.839, 15.582], [0.413, 7.505, 12.092], [3.363, 3.658, 13.719], [0.624, 0.344, 17.958], [4.229, 7.757, 14.533], [7.582, 3.714, 17.772]]}, "run_times": ["melt and quench of 2 cells with the learned potential PET-MAD, 64 runs (164 atoms): 2,008 to 5,995 s each on 4 vCPUs (AMD EPYC, Intel Xeon).", "r²SCAN relaxation, 128 runs (164 atoms): 88 to 833 s each on 16 vCPUs (AMD EPYC, Intel Xeon).", "HSE06 single point, 4 runs (164 atoms): 411 to 614 s each on 16 vCPUs (AMD EPYC)."]}